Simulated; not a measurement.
{"formula": "HfNiSn", "space_group": "F-43m", "property": "the elastic constants, and the bulk, shear and Young's moduli", "method": {"name": "small strains, starting from the crystal as relaxed in revPBE+D3", "program": "our DFT code", "run_in": "revPBE+D3", "as_run": ["Our DFT code strained the relaxed crystal, in revPBE+D3."], "in_general": "The cell is strained slightly along each independent direction, its atoms are relaxed, and the elastic constants are read from the stresses, in the ground state's own method and magnetic order. The moduli are Hill's means for a dense polycrystal at 0 K. They say how a perfect crystal gives at first, and nothing of when it yields or breaks. Our DFT code, VASP or ABINIT gives the forces and stresses, and our own scripts fit the constants to them. Outside our DFT code they also relax the atoms, and they correct VASP's stress for its cutoff."}, "notes": ["Our DFT code strained the relaxed crystal, in revPBE+D3."], "values": {"bulk_modulus_in_GPa": 138, "shear_modulus_in_GPa": 86, "Young's_modulus_in_GPa": 213}, "structure": {"cell": {"a": 6.044}, "sites": [["Hf", "4a", 0, 0, 0], ["Ni", "4c", 0.25, 0.25, 0.25], ["Sn", "4b", 0.5, 0.5, 0.5]], "relaxed_in": "revPBE+D3", "starting_structure": "a calculated one from the Materials Project"}, "notes_on_the_results": {"notes": ["Elastic constants in GPa (atoms relaxed under strains of about 1%): C₁₁ = 264, C₁₂ = 74.6, C₄₄ = 80.1.", "A polycrystal, by Hill's mean: bulk modulus 138 GPa, shear modulus 85.6 GPa, Young's modulus 213 GPa, Poisson's ratio 0.24."]}, "run_times": {"this_calculation": ["Our DFT code, revPBE+D3 relaxation in a fixed cell for the elastic constants, 2 runs (3 atoms, 17×17×17 k-mesh, 5 steps): 32 to 33 s each on 16 vCPUs (AMD EPYC)."]}}